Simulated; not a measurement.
{"formula": "AcI2Br", "space_group": "Cmcm", "property": "orbital make-up of the electronic states", "method": {"name": "r²SCAN+rVV10, with Löwdin's projections of the states", "program": "our DFT code", "known_error": "In our tests on 61 crystals, our DFT code and VASP agreed within 0.05 eV on a centre and 1 point on a share nine times in ten, but another choice of orbitals often changes a share by 10 to 60% of itself, and typically moves a centre by 0.1 eV, or by 0.3 for an early metal's d and 0.7 for a metal's p."}, "notes": ["Our DFT code projects the states on free atoms' orbitals, made orthogonal by Löwdin's method, and our own script averages over energy, so counts and shares are approximate.", "A shell's centre is the mean energy of the middle 80% of its filled states, over all its element's atoms, and its marks are the means around their 10% and 90% points. Its count includes its share of the bonds, so a formally empty shell has one too.", "Energies are from the valence-band top, and states are counted down to −12 eV, or −17 for Ac 6d, I 5p and Br 4p. A shell may have gaps between its marks, so its centre is a mean and needn't be a level. Weight in a distant band can pull a mark far out, and the centre too.", "The shares of the highest filled and the lowest empty state are means over any states that are degenerate with them. Those within 0.3 eV can differ, since a flatter band nearby can outweigh that state.", "The rest of the states lies in shells that aren't named, such as most elements' outer s, or in no orbital, as between the atoms. Most metals' empty p shells aren't projected on, so their neighbours' counts and shares take in part of that weight.", "The d shell of Ac is wide enough to take in part of the neighbours' states, so its weight in the filled states can be too high.", "The f shell of Ac is empty in the free atom, so its count is mixed in from other states, and its weight in the filled states depends much on the projection.", "r²SCAN puts the empty f levels of Ac too low, so their share of the lowest empty states can be too high.", "These states are calculated without spin–orbit coupling, which would split Br 4p and I 5p.", "The remaining notes are on the crystal's structure and ground state.", "The gap of a halide in r²SCAN+rVV10 is typically 25 to 35% too narrow, by our tests.", "With spin–orbit coupling a gap in r²SCAN+rVV10 is usually too narrow, so it needn't be nearer the real one than the gap without."], "structure": {"cell": {"a": 4.514, "b": 13.754, "c": 10.162}, "sites": [["Ac", "4c", 0, 0.2393, 0.25], ["I", "8f", 0, 0.1373, 0.5629], ["Br", "4c", 0, 0.5892, 0.25]], "relaxed_in": "r²SCAN+rVV10", "starting_structure": "a calculated one from the Alexandria database"}, "values": {"filled_shells": {"Ac 6d": {"electrons_per_atom": 1.8, "centre_eV": null, "lower_mark_eV": null, "upper_mark_eV": -0.9}, "Ac 5f": {"electrons_per_atom": 0.5, "centre_eV": -2.14, "lower_mark_eV": -9.3, "upper_mark_eV": -0.6}, "I 5p": {"electrons_per_atom": 5.2, "centre_eV": -1.47, "lower_mark_eV": -2.8, "upper_mark_eV": -0.5}, "Br 4p": {"electrons_per_atom": 5.3, "centre_eV": -1.94, "lower_mark_eV": -2.9, "upper_mark_eV": -0.8}}, "shares_within_0.3_eV_of_the_valence_band_top_percent": {"I 5p": 83, "Br 4p": 12, "Ac 5f": 2, "Ac 6d": 2, "the rest": 1}, "shares_within_0.3_eV_of_the_conduction_band_bottom_percent": {"Ac 6d": 77, "I 5p": 7, "Br 4p": 4, "Ac 5f": 4, "the rest": 8}, "shares_of_the_highest_filled_state_percent": {"I 5p": 75, "Br 4p": 23, "Ac 5f": 1, "the rest": 1}, "shares_of_the_lowest_empty_state_percent": {"Ac 6d": 79, "I 5p": 6, "Br 4p": 4, "Ac 5f": 3, "the rest": 8}}, "ground_state": {"method": "r²SCAN+rVV10", "program": "our DFT code", "energy_above_hull_meV_per_atom": 24, "magnetic_order": "none"}, "notes_on_the_results": {"notes": ["Part of Ac 6d lies far down, among the s bands, which pull its lower mark down to −12.2 eV, and can pull its centre too, which comes out at −3.32 eV, so neither is given as a value."]}, "run_times": {"this_property": ["Our DFT code, r²SCAN+rVV10 single point with density of states (8 atoms, 108 k-points, 1,014-point k-mesh for the density of states): 29 s on 16 vCPUs (Intel Xeon)."]}}